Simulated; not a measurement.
{"formula": "CoOs(NH3)6(SCN)6", "space_group": "P-1", "property": "band gap", "method": {"name": "HSE06, without phonons or spin–orbit coupling", "program": "dft", "known_error": "In our one test on a magnet of a 4d or 5d metal HSE06's gap was about 2 eV wider than the measured one, and in 44 magnetic insulators of 3d metals it missed by 0.7 eV on average."}, "notes": ["The least direct gap is taken within one spin.", "If this gap lies between the filled and the empty d levels of Co, HSE06 may overstate it, since in pyrite it sets such levels over 1 eV farther apart than GW does (Zhang and Jiang, 2021, Front. Chem. 9, 747972).", "Spin–orbit coupling, which is left out, may change this gap.", "An atomic sphere holds only a third to three quarters of a 4d or 5d ion's spin.", "Coordinates of k are in the reciprocal axes of the conventional cell.", "The remaining notes are on the crystal's structure and ground state.", "The magnetic orders were compared without spin–orbit coupling, which is strong on Os, and can change which is lowest.", "r²SCAN+rVV10 can choose the wrong magnetic order, or give one to a crystal that really has none."], "caution": "Some of these results are doubtful; see the notes after them.", "structure": {"cell": {"a": 7.988, "b": 8.06, "c": 8.099, "alpha": 100.25, "beta": 96.59, "gamma": 98.47}, "sites": [["Co", "1a", 0, 0, 0], ["Os", "1h", 0.5, 0.5, 0.5], ["C", "2i", 0.1627, 0.6843, 0.4017], ["C", "2i", 0.3164, 0.5824, 0.8439], ["C", "2i", 0.4126, 0.1591, 0.6799], ["N", "2i", 0.0348, 0.911, 0.7671], ["N", "2i", 0.0869, 0.2293, 0.9661], ["N", "2i", 0.1259, 0.8154, 0.3818], ["N", "2i", 0.1809, 0.5893, 0.8831], ["N", "2i", 0.2312, 0.9658, 0.0776], ["N", "2i", 0.4097, 0.1213, 0.8126], ["H", "2i", 0.001, 0.7814, 0.7293], ["H", "2i", 0.0318, 0.0345, 0.3182], ["H", "2i", 0.0412, 0.3231, 0.0414], ["H", "2i", 0.0457, 0.24, 0.8448], ["H", "2i", 0.1604, 0.9406, 0.7527], ["H", "2i", 0.2169, 0.2601, 0.9835], ["H", "2i", 0.2415, 0.8399, 0.0437], ["H", "2i", 0.2665, 0.9973, 0.2057], ["H", "2i", 0.3219, 0.0319, 0.0232], ["S", "2i", 0.2, 0.4959, 0.4369], ["S", "2i", 0.4079, 0.2014, 0.4868], ["S", "2i", 0.487, 0.4213, 0.2031]], "relaxed_in": "r²SCAN+rVV10", "starting_structure": "a measured one from the Crystallography Open Database"}, "values": {"band_gap_eV": 1.45, "gap_type": "indirect", "valence_top_at": "zone-boundary point k = (0.5, 0, −0.5)", "conduction_bottom_at": "Γ", "least_direct_gap_eV": 1.49, "least_direct_gap_at": "zone-boundary point k = (0.5, 0, −0.5)", "band_gap_with_spin_orbit_eV": null, "sizes_of_the_largest_moments_within_atomic_spheres_μB": {"Os": 0.58}}, "ground_state": {"method": "r²SCAN+rVV10", "program": "dft", "energy_above_hull_meV_per_atom": 148, "band_gap_eV": 0.55, "band_gap_with_spin_orbit_eV": 0.51, "magnetic_order": "ferromagnetic", "kind_of_order_is_decided_in_this_method": false}, "notes_on_the_results": {"notes": ["Both edges belong to the minority spin.", "HSE06 can hold up moments and open a false gap in a compound of a 4d or 5d metal that is really a metal, as many ruthenates and molybdates are.", "HSE06 with spin–orbit coupling isn't set up here for magnets. The change that the coupling makes in r²SCAN+rVV10 would leave a gap of 1.41 eV, but what it does to this partly filled shell there needn't hold in HSE06.", "The remaining notes are on the crystal's structure and ground state.", "The crystal's relaxation began in space group R-3 with 44 atoms in the primitive cell, and didn't keep that symmetry.", "The magnetic order is undecided, since the lowest states are too close to rank with confidence. The spins lie 8.0 Å or more apart and hardly couple, so they would be paramagnetic at all but the lowest temperatures."]}, "run_times": {"this_property": ["HSE06 single point with band energies (44 atoms, 18 k-points, bands at 6 k-points, spin-polarised): 82 s on 32 vCPUs (Intel Xeon)."]}}